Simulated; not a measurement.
{"formula": "SrCa4O5", "space_group": "C2/m", "property": "refractive index and optical absorption", "method": {"name": "r²SCAN by independent particles, moved to HSE06's gap, without excitons, local fields, phonons or spin–orbit coupling", "program": "dft", "known_error": "In our tests on 54 crystals with direct gaps over 1.2 eV, it missed the refractive index measured below the gap by 3% on average, while Abbe numbers were about a quarter too high, and absorption near the edge was often only half the measured."}, "notes": ["The onsets rest on HSE06's gap, which is too narrow in such oxides, and leave out excitons, which lower a real edge and so take back some of that error: little of it in MgO, and more than all of it in cubic Li₂O.", "Coordinates of k are in the reciprocal axes of the conventional cell.", "The remaining notes are on the crystal's structure and ground state.", "The gap in r²SCAN is typically 20 to 30% too narrow, by our tests."], "values": {"refractive_index_at_long_wavelengths": 1.82, "electronic_permittivity": 3.31, "refractive_index_at_589_nm": 1.85, "birefringence_at_long_wavelengths": 0.001, "birefringence_at_589_nm": 0.0, "abbe_number": 42, "onset_of_direct_absorption_at_1_per_μm_eV": 5.48, "onset_above_band_gap_eV": 0.32, "onset_of_direct_absorption_at_10_per_μm_eV": 5.68, "direct_absorption_at_589_nm_per_μm": 0, "efficiency_of_an_ideal_solar_cell_0.5_μm_thick_by_direct_absorption_percent": 0.0}, "structure": {"cell": {"a": 11.429, "b": 3.44, "c": 8.452, "beta": 119.5}, "sites": [["Sr", "2a", 0, 0, 0], ["Ca", "4i", 0.1979, 0, 0.7962], ["Ca", "4i", 0.399, 0, 0.5953], ["O", "2c", 0, 0, 0.5], ["O", "4i", 0.2039, 0, 0.3082], ["O", "4i", 0.3951, 0, 0.1074]], "relaxed_in": "r²SCAN", "starting_structure": "a calculated one from the Alexandria database"}, "ground_state": {"method": "r²SCAN", "program": "dft", "energy_above_hull_meV_per_atom": 20, "magnetic_order": "none"}, "notes_on_the_results": {"notes": ["Every transition is moved up by 1.12 eV, which makes the least direct gap 5.48 eV, as in HSE06. The band gap in HSE06 is 5.16 eV, and without phonons nothing is absorbed between the two.", "The transition across r²SCAN's least direct gap, at the zone-boundary point k = (0.5, 0.5, 0), is allowed: its Kane energy 2|p|²/m is 2.5 eV, as a mean over polarisations. That is summed over the 2 transitions within about 0.03 eV of the lowest.", "The polarisations' onsets lie close together: their spread, from where one reaches 1 per μm to where all do, is 0.02 eV.", "Up to 12 eV, the mean ε₂, smoothed, has peaks of 5.0 at 10.1 eV and 6.0 at 11.2 eV."]}, "run_times": {"this_property": ["HSE06 single point (10 atoms, 36 k-points): 13 s on 16 vCPUs (Intel Xeon).", "r²SCAN single point with independent-particle optics, 2 runs (10 atoms, 108 k-points): 9 s (1 k-point for the optics, 44 empty bands) and 3.7 min (57 empty bands) on 4 vCPUs (AMD EPYC).", "Together these used 19 vCPU-minutes."]}}